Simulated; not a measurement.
{"step": "SiHI3* → SiHI2* + I*", "face": "C49-TiSi₂(021)", "about": "Part of a network of reactions for the thermal atomic layer deposition of TiSi2 on itself. The slab was cut from the crystal at rev-vdW-DF2's lattice (a = 3.537, b = 13.585, c = 3.572 Å), and is 8.6 Å thick, with its lowest 56% of atoms held and Si outermost. In rev-vdW-DF2 it had the lowest surface energy, by only 0.1%, of 34 endings of 9 low-index faces that aren't polar, each in its smallest cell, at chemical potentials midway between those of the film's equilibria with its two neighbouring solids. In rev-vdW-DF2's tests of this slab with Cl, CO and an adatom, a finer k-mesh than the energies' moved an energy of adsorption by up to 0.010 eV (0.7%), a wider cell (where the site was the same) by 0.01 eV (0.8%), and more held layers by 0.04 eV (3.3%), where the percentages are of those energies' mean size. By rev-vdW-DF2's static energies this ending would take up more Si even at the film's Si-poor limit, so a lone fragment here binds to a face that would probably be partly covered. The solid TiSi2 of a cycle's reactions is the usual form, against which this one's static energy is -0.015 eV an atom in rev-vdW-DF2. The film is taken to be this form of the crystal, though it may grow in another, or be amorphous.", "method": "Plane-wave PAW DFT in our DFT code. rev-vdW-DF2 made the structures and vibrations, from starts that learned potentials proposed, and r²SCAN+rVV10, optB88-vdW and RPBE are single points on those structures. optB88-vdW is close kin to rev-vdW-DF2, so their agreement shows little, and RPBE has no dispersion, so it binds large fragments too weakly. A star marks what is adsorbed. Each fragment is alone in its cell on a clean face, where a film that grows is crowded and rough. Energies are electronic, with no zero-point energy unless they say so. The slab is Ti30Si60, with its lowest 50 atoms held, in a cell of 1.36 nm² by 25 Å, with a dipole correction. Its k-mesh is 2×2 shifted for structures and 3×3 for energies, which are extrapolated from a Gaussian smearing of 0.2 eV. Each energy had a search for lower electronic states. rev-vdW-DF2's also tested for a magnet, and the other methods have spin only where it found one. Wavenumbers are with the slab held still, so by the reduced mass the stretch of a bond to one of its atoms is too low, by up to about half where that atom is much the lighter. Reactants and products are each at their lowest found, and apart, from runs that aren't among those timed here. For a metal complex that any cycle doses, a whole silane, H2, O2, O3 and N2O, that is only among the forms in which it lands from the gas. Free molecules and solids were relaxed in rev-vdW-DF2 too, in cells and meshes of their own, and each method has one cutoff for them and the slab. Atoms count as bonded within 1.22 times the sum of their covalent radii plus 0.1 Å, and hollows of different stacking aren't told apart.", "search": "The learned potential PET-MAD began 18 scans and 40 guesses with the bonds half made, and refined the lowest, which it also tried at 24 other places. Another learned potential climbed from 32 copies of the lowest tops. DFT tried 3 of the lowest paths, and a lower one may exist. Moves between sites and conformers are taken to be faster than the step. One calculator jumped between all these structures, which is the likely cause of any warning on its trajectory's energy.", "known_errors": ["Against 15 barriers of small molecules on Ru, Rh, Ir and NiAl, derived from measurements (three are those of functionals that match molecular beams, one of them RPBE), the mean absolute error was 0.41 eV (46% of the mean size) in rev-vdW-DF2, 0.50 (55%) in r²SCAN+rVV10, 0.35 (39%) in optB88-vdW and 0.16 (18%) in RPBE. On average rev-vdW-DF2 put the 7 from the gas 0.56 eV (77%) too low, the 5 splittings on the surface 0.29 eV (31%) too low and the 3 recombinations 0.28 eV (22%) too high. In rev-vdW-DF2, 29 differences between them of over 0.2 eV (0.87 on average) were 58% off, and 86% had the right sign. So rev-vdW-DF2 missed our pass mark (0.2 eV and 25%, with differences under 50% off and 85% right in sign). RPBE met it. Trends between faces are barely tested. No measured case had a halogen, a precursor or a large ligand, or was on Mo or a silicide.", "A random 162 steps were searched again on PET-MAD alone, about three times as hard and from another seed. In rev-vdW-DF2 its top was over 0.1 eV lower (about 14% of a typical barrier) in 24, and that much higher in 11. Only 10 of the lower ones were converged saddles that lead to the products, and those were at most 0.5 eV lower.", "As a test of the program alone, VASP made r²SCAN+rVV10 single points on the same structures for 1099 steps of smaller fragments without spin. Its barriers differed from our DFT code's by a mean 0.004 eV (0.6% of their mean size), and by at most 0.03."], "outcome": "The top is a saddle that was converged on DFT's forces, with a negative curvature along its mode. DFT relaxations from its two sides gave the structures before and after it. Those could stop at 0.05 eV/Å, so either may be a shelf and no true minimum. The saddle's mode hardly changes the reacting Si–I distance, so it's mainly another motion, such as a turn, a slide or an approach to the slab.", "top_above_the_reactants_eV": {"rev-vdW-DF2": 0.14, "r²SCAN+rVV10": 0.12, "optB88-vdW": 0.16, "RPBE": 0.23, "range": "0.11 eV, 68% of their mean size (0.04 eV without RPBE)"}, "top_above_the_free_molecule_eV": {"rev-vdW-DF2": -0.51, "r²SCAN+rVV10": -0.43, "optB88-vdW": -0.57, "RPBE": 0.66, "range": "1.23 eV, 227% of their mean size (0.14 eV without RPBE)", "signs": "differ, but only by RPBE's"}, "reaction_energy_eV": {"rev-vdW-DF2": -1.75, "r²SCAN+rVV10": -1.88, "optB88-vdW": -1.55, "RPBE": -0.94, "range": "0.94 eV, 61% of their mean size (0.33 eV without RPBE)", "signs": "agree"}, "rates": {"about": "By transition-state theory, at kT/h over the highest in free energy of the top and the two sides, with no tunnelling, diffusion or count of equivalent paths. Where two fragments meet, a constant is per site, and is to be multiplied by both coverages. The adsorbate's atoms vibrate harmonically on a rigid slab, with imaginary modes and those under 50 cm⁻¹ raised to that, which understates the entropy of what is loosely bound.", "°C": [200, 300, 400], "forward": {"rev-vdW-DF2_zero_point_change_to_the_top_eV": -0.03, "rev-vdW-DF2_prefactor_over_the_top_at_300_°C_per_s": "2.5e+12", "log10_rate_constant_per_s": {"rev-vdW-DF2": [11.2, 11.4, 11.6], "r²SCAN+rVV10": [11.4, 11.6, 11.7], "optB88-vdW": [11.0, 11.3, 11.4], "RPBE": [10.2, 10.6, 10.9], "range": [1.2, 1.0, 0.8], "range_without_RPBE": [0.4, 0.3, 0.3]}}, "backward": {"rev-vdW-DF2_zero_point_change_to_the_top_eV": -0.02, "rev-vdW-DF2_prefactor_over_the_top_at_300_°C_per_s": "8.0e+12", "log10_rate_constant_per_s": {"rev-vdW-DF2": [-7.1, -3.6, -1.2], "r²SCAN+rVV10": [-8.2, -4.5, -1.9], "optB88-vdW": [-5.1, -2.0, 0.3], "RPBE": [0.6, 2.8, 4.3], "range": [8.8, 7.3, 6.2], "range_without_RPBE": [3.1, 2.5, 2.2]}}, "from_the_gas": {"about": "Of an ideal gas that is trapped at every collision, and then either leaves or takes this step, on 15 sites a nm².", "collisions_per_site_and_s_at_10_Pa": [4000.0, 3600.0, 3300.0], "log10_chance_per_collision": {"rev-vdW-DF2": [-0.1, -0.5, -0.9], "r²SCAN+rVV10": [-0.5, -1.1, -1.5], "optB88-vdW": [0.0, -0.2, -0.6], "RPBE": [-12.0, -10.7, -9.7], "range": [12.0, 10.5, 9.1], "range_without_RPBE": [0.5, 0.9, 0.9]}}}, "in_rev-vdW-DF2": {"apart": {"SiHI3*": "I to 1 Si and 1 Ti", "I*": "I to 1 Si and 1 Ti", "SiHI2*": "I to 1 Si and 2 Ti; Si to 1 Si and 1 Ti; I to 1 Si and 1 Ti"}, "along_the_path": {"before": {"eV_against_the_top_on_the_structures_mesh": -0.1, "parting_Si2–I4_Å": 2.47, "bonded": "no bond to the slab"}, "top": {"eV_against_the_top_on_the_structures_mesh": 0.0, "parting_Si2–I4_Å": 2.5, "bonded": "H to 1 Ti"}, "after": {"eV_against_the_top_on_the_structures_mesh": -1.27, "parting_Si2–I4_Å": 3.98, "bonded": "Si to 1 Si and 1 Ti; H to 1 Ti; I to 1 Si; I to 1 Si and 1 Ti"}}, "at_the_top": {"bonds_to_the_slab_Å": {"H3–Ti(s)": [1.95]}, "own_bonds_Å": {"I1–Si2": 2.46, "Si2–H3": 1.56, "Si2–I4": 2.5, "Si2–I5": 2.46}, "bader_charge_e": -0.18, "bader_charges_e": {"I1": -0.43, "Si2": 1.69, "H3": -0.64, "I4": -0.41, "I5": -0.4}, "work_function_eV": {"clean": 4.95, "with_it": 4.87}, "d_band_centre_of_the_bonded_atoms_when_clean_eV": 1.01, "largest_move_of_a_slab_atom_Å": 0.09, "wavenumbers_cm-1": "118i 9 15 19 42 47 59 73 85 159 340 371 523 748 1714", "structure_Å": "I1 0.00 0.00 3.11; Si2 2.31 -0.07 2.26; H3 2.21 0.67 0.89; I4 3.61 1.79 3.32; I5 3.35 -2.20 2.90; Ti(s) 2.56 0.18 -0.96"}}, "notes": ["SiHI3* is taken as it lands from the gas, with no full bond from its Si to the slab. A form with one may be much lower, and may be the one in which it lands on another face.", "In RPBE the reactant lies above the free molecule at this structure, so that method's rates here mean little."], "doubts": ["Some of these results are doubtful; see the notes after them."], "notes_on_the_results": {"doubts": ["SiHI2* moves an atom of the slab by 1.23 Å, so it doesn't simply lie on the face as that was cut."]}, "run_times": ["a search for a fragment's poses with the learned potential PET-MAD (95 atoms): 704 s on 16 vCPUs (Intel Xeon).", "a search for a step's saddles with the learned potential PET-MAD (95 atoms): 1,249 s on 16 vCPUs (AMD EPYC).", "rev-vdW-DF2 search for a saddle and its ends in our DFT code, with the learned potential PET-MAD choosing the steps, 2 runs (95 atoms): 351 to 642 s each on 16 vCPUs (AMD EPYC).", "rev-vdW-DF2 relaxation of a slab in our DFT code (90 atoms): 52 s on 16 vCPUs (Intel Xeon).", "rev-vdW-DF2 single point on a slab in our DFT code, with a search for lower electronic states, 3 runs (90 to 95 atoms): 31 to 430 s each on 16 vCPUs (AMD EPYC, Intel Xeon).", "r²SCAN+rVV10 single point on a slab in our DFT code, with a search for lower electronic states, 2 runs (90 to 95 atoms): 119 to 137 s each on 16 vCPUs (AMD EPYC).", "optB88-vdW single point on a slab in our DFT code, with a search for lower electronic states, 2 runs (90 to 95 atoms): 33 to 58 s each on 16 vCPUs (AMD EPYC).", "RPBE single point on a slab in our DFT code, with a search for lower electronic states, 2 runs (90 to 95 atoms): 44 to 49 s each on 16 vCPUs (AMD EPYC, Intel Xeon).", "searches for saddles and their ends with a learned potential, and not DFT (95 atoms): 19 s on one shared H100.", "rev-vdW-DF2 force constants of an adsorbate by finite differences in our DFT code (95 atoms): 392 s on 16 vCPUs (AMD EPYC)."]}